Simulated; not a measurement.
{"material": "SrVO₃ on 4H-SiC(0001)", "family": "contacts to silicon carbide", "design": {"semiconductor": "4H-SiC", "face": "(0001)", "contact": "SrVO3"}, "name": "SrVO₃ on 4H-SiC(0001)", "semiconductor": "4H-SiC", "semiconductor_face": "(0001)", "contact": "SrVO3", "contact_structure": "relaxed from COD 1512117", "contact_space_group": "Pm-3m", "spin": "none, so any magnetic order is left out", "terminating_element": null, "segregated_element": null, "method": "Periodic cells of alternating semiconductor and contact, each with two interfaces and its own orientation of the contact, which takes the strain. The learned potential PET-MAD chose each cell's endings and arrangement. Our DFT code then relaxed all but the semiconductor's middle in r²SCAN (PAW, 480 eV). A barrier joins r²SCAN's Fermi level to the bulk's HSE06 band edges through the electrostatic potential in that middle, with spin–orbit coupling in the valence edge. It is the named face's, and the interface energy is the mean of that face's and the opposite one's. The interface energy is against the bulk semiconductor and the strained contact, whose strain energy is the learned potential's, at the chemical potentials given, which are in the middle of any range that is left free, and against the pure element for any added atoms. That with no reservoir has each cell at the potentials that favour it least, of those that the two crystals allow. A relaxation has settled once its forces are under 0.12 eV/Å and the next step promises under 0.03 eV, or once they are under 0.35 eV/Å and two steps have gained under 0.03 eV.", "check_against_measurements": {"summary": "This method failed its comparison with measurements on such contacts. Against 8 published barriers of cleanly laid or reacted contacts on bare 6H-SiC, it was 0.39 eV off (root mean square), and 0.18 eV too high on average. Seven more, on oxygen-covered 3C-SiC, were 0.71 eV too low. Over all 15, the difference between two contacts was 0.51 eV off, which is worse than the 0.41 eV of predicting none, and had the right sign in only 12 of 23 pairs that differ by 0.2 eV or more. Most compounds, and interface energies, are unchecked. The calculated gaps are 0.11 to 0.14 eV under the measured ones in Hara's thesis (Kyoto University). So these values are this method's, and aren't known to be a real contact's.", "properties": {}}, "notes": ["on this polar face the barrier is rough, as the potential's slope in the semiconductor's middle is followed in a straight line to the face", "every interface is clean and at 0 K; the search lets the outer 3 to 4 Å of each crystal mix, which for a reactive metal can take up most or all of the contact, as that may be only 11 Å thick", "the search is short and can miss the lowest arrangement, and the barriers have no image lowering or band bending", "the k-mesh is shifted to leave out the zone's centre, so states at a band's very edge aren't sampled; a negative barrier means that the Fermi level lies in the band, and its size is rough", "VASP supplied the band edges' small steps from the k-mesh to the true extrema, and the spin–orbit shift", "the search could add or remove outer atoms, so the element that meets the contact needn't be the one that usually ends this face"], "caution": "Some of these results are doubtful; see the notes after them.", "electron_barrier_eV": 0.46, "hole_barrier_eV": 2.67, "hse06_band_gap_eV": 3.14, "interface_energy_J_per_m2": -2.06, "interface_energy_with_no_reservoir_J_per_m2": 4.63, "values_are": "means over the cells", "cells_without_a_result": 0, "barrier_standard_error_eV": 0.52, "barrier_standard_error_is": "from these cells' scatter", "chemical_potentials_against_the_elements_eV": {"Si": -0.36, "C": -0.36, "Sr": -5.05, "V": -5.05, "O": -1.68}, "cells": [{"contact_face": "(100)", "contact_strains_percent": [-1.6, -5.3], "area_angstrom2": 41.0, "formula": "C40O34Si46Sr9V7", "electron_barrier_eV": 0.99, "hole_barrier_eV": 2.15, "interface_energy_J_per_m2": -2.42, "rough_electron_barrier_at_the_opposite_face_eV": 2.61, "k_mesh": [6, 4, 1], "largest_force_eV_per_angstrom": 0.025, "relaxation_settled": true, "thickest_mixed_layer_angstrom": 0.8, "contact_atoms": 50, "contact_atoms_over_3.6_angstrom_from_the_semiconductors": 29, "structure_from_the_learned_potential": {"lattice_angstrom": [[0.0, 5.327, 0.0], [-7.689, -2.664, 0.0], [3.76, 2.857, 36.823]], "species": ["O", "O", "O", "Sr", "Sr", "Sr", "O", "O", "Si", "Si", "O", "O", "O", "O", "O", "Si", "Si", "Si", "C", "C", "C", "C", "C", "Si", "Si", "Si", "Si", "Si", "C", "C", "C", "C", "C", "Si", "Si", "Si", "Si", "Si", "C", "C", "C", "C", "C", "Si", "Si", "Si", "Si", "Si", "C", "C", "C", "C", "C", "Si", "Si", "Si", "Si", "Si", "C", "C", "C", "C", "C", "Si", "Si", "Si", "Si", "Si", "C", "C", "C", "C", "C", "Si", "Si", "Si", "Si", "Si", "C", "C", "C", "C", "C", "Si", "Si", "Si", "Si", "Si", "C", "C", "C", "C", "C", "Si", "Si", "Si", "Si", "Si", "O", "O", "O", "O", "O", "V", "Si", "O", "O", "Sr", "O", "Sr", "Sr", "O", "O", "O", "O", "V", "V", "V", "O", "O", "O", "O", "O", "O", "Sr", "Sr", "Sr", "O", "O", "O", "V", "V", "V", "O", "O", "O"], "cartesian_positions_angstrom": [[-4.661, 3.035, -14.06], [-7.945, 0.209, -14.056], [-2.54, 0.193, -14.009], [-7.645, -2.377, -14.004], [-5.19, 0.289, -13.674], [-2.66, 3.268, -12.617], [-6.298, 1.884, -12.395], [-4.536, -0.565, -11.534], [-6.276, 2.235, -10.86], [-4.024, -0.525, -9.998], [-2.478, 4.162, -10.287], [-6.898, -1.553, -10.711], [-4.668, 2.404, -10.37], [-7.484, 1.173, -10.274], [-1.9, 1.857, -10.514], [-3.38, 1.585, -9.67], [-0.476, 1.349, -9.699], [-1.088, 4.549, -9.487], [-3.09, 1.784, -7.857], [-1.501, 4.4, -7.724], [-0.052, 1.79, -7.918], [-6.159, 1.768, -7.775], [-4.575, -0.887, -8.045], [-6.131, -1.806, -7.382], [-4.67, 0.882, -7.279], [-3.088, 3.549, -7.254], [-7.619, 0.877, -7.196], [-1.547, 0.887, -7.184], [-1.541, 0.895, -5.317], [-6.147, -1.748, -5.396], [-7.69, 0.872, -5.307], [-3.093, 3.551, -5.352], [-4.602, 0.873, -5.356], [-7.673, -0.89, -4.721], [-4.626, -0.884, -4.734], [-6.143, 1.788, -4.76], [-1.541, 4.428, -4.726], [-3.089, 1.773, -4.725], [-7.69, -0.888, -2.836], [-4.614, -0.888, -2.836], [-6.152, 1.776, -2.836], [-1.538, 4.44, -2.836], [-3.076, 1.776, -2.836], [-6.152, 0.0, -2.205], [-3.076, 0.0, -2.205], [-4.614, 2.664, -2.205], [0.0, 0.0, -2.205], [-1.538, 2.664, -2.205], [-6.152, 0.0, -0.312], [-3.076, 0.0, -0.312], [-4.614, 2.664, -0.312], [0.0, 0.0, -0.312], [-1.538, 2.664, -0.312], [-7.69, -0.888, 0.312], [-4.614, -0.888, 0.312], [-6.152, 1.776, 0.312], [-1.538, 4.44, 0.312], [-3.076, 1.776, 0.312], [-7.69, -0.888, 2.199], [-4.614, -0.888, 2.199], [-6.152, 1.776, 2.199], [-1.538, 4.44, 2.199], [-3.076, 1.776, 2.199], [-1.538, 0.888, 2.83], [-6.152, -1.776, 2.83], [-7.69, 0.888, 2.83], [-3.076, 3.552, 2.83], [-4.614, 0.888, 2.83], [-1.538, 0.888, 4.729], [-6.152, -1.776, 4.728], [-7.686, 0.89, 4.737], [-3.075, 3.554, 4.728], [-4.614, 0.889, 4.729], [-7.689, -0.89, 5.344], [-4.616, -0.888, 5.342], [-6.146, 1.78, 5.356], [-1.538, 4.441, 5.35], [-3.077, 1.778, 5.34], [-3.075, 1.778, 7.229], [-4.621, -0.886, 7.233], [-1.545, 4.442, 7.253], [-7.689, -0.894, 7.242], [-6.134, 1.784, 7.267], [-1.542, 2.652, 7.848], [-3.104, 0.011, 7.863], [-6.153, -0.003, 7.858], [-7.688, 2.656, 7.866], [-4.576, 2.684, 7.89], [-3.13, 0.003, 9.742], [-1.532, 2.633, 9.745], [-4.522, 2.699, 9.813], [-6.17, 0.005, 9.765], [-0.002, 5.299, 9.803], [-1.619, 4.396, 10.292], [-0.007, 1.759, 10.314], [-6.061, 1.807, 10.304], [-2.991, 1.716, 10.482], [-4.655, -0.857, 10.486], [-1.896, 4.453, 11.91], [-5.66, 1.782, 11.918], [-0.043, 1.634, 12.05], [-2.564, 1.492, 12.079], [-4.997, -0.704, 12.104], [-6.477, 0.44, 12.747], [-1.218, 0.433, 12.704], [-7.687, 1.877, 13.183], [-1.495, 0.751, 14.282], [-3.839, 0.469, 14.765], [-6.276, 0.208, 14.453], [-1.399, 3.177, 14.776], [-6.369, 3.071, 14.848], [-3.875, 3.125, 14.931], [-0.035, 1.774, 16.604], [-5.17, 1.75, 16.739], [-2.569, 4.502, 16.719], [-6.45, 0.445, 16.93], [-3.866, 3.123, 16.754], [-1.304, 0.466, 16.974], [-5.177, -0.865, 16.826], [-2.56, 1.774, 16.806], [-0.041, 4.454, 16.53], [-6.532, 0.501, 18.647], [-3.838, 3.126, 18.79], [-1.274, 0.411, 18.714], [-6.366, 3.121, 18.924], [-3.875, 0.461, 18.922], [-1.387, 3.124, 18.99], [-0.011, 1.812, 20.615], [-5.171, 1.728, 20.718], [-2.584, 4.487, 21.02], [-6.474, 0.448, 21.085], [-3.953, 3.122, 21.026], [-1.19, 0.473, 21.111], [-5.163, -0.834, 20.738], [-2.568, 1.795, 20.978], [-0.036, 4.416, 20.742]]}, "structure_relaxed_in_r2scan": {"lattice_angstrom": [[0.0, 5.327, 0.0], [-7.689, -2.664, 0.0], [3.77, 2.871, 36.869]], "species": ["O", "O", "O", "Sr", "Sr", "Sr", "O", "O", "Si", "Si", "O", "O", "O", "O", "O", "Si", "Si", "Si", "C", "C", "C", "C", "C", "Si", "Si", "Si", "Si", "Si", "C", "C", "C", "C", "C", "Si", "Si", "Si", "Si", "Si", "C", "C", "C", "C", "C", "Si", "Si", "Si", "Si", "Si", "C", "C", "C", "C", "C", "Si", "Si", "Si", "Si", "Si", "C", "C", "C", "C", "C", "Si", "Si", "Si", "Si", "Si", "C", "C", "C", "C", "C", "Si", "Si", "Si", "Si", "Si", "C", "C", "C", "C", "C", "Si", "Si", "Si", "Si", "Si", "C", "C", "C", "C", "C", "Si", "Si", "Si", "Si", "Si", "O", "O", "O", "O", "O", "V", "Si", "O", "O", "Sr", "O", "Sr", "Sr", "O", "O", "O", "O", "V", "V", "V", "O", "O", "O", "O", "O", "O", "Sr", "Sr", "Sr", "O", "O", "O", "V", "V", "V", "O", "O", "O"], "cartesian_positions_angstrom": [[-4.674, 3.019, -14.105], [-7.926, 0.184, -14.13], [-2.566, 0.179, -14.034], [-7.67, -2.406, -14.056], [-5.242, 0.259, -13.667], [-2.716, 3.253, -12.572], [-6.302, 1.914, -12.422], [-4.522, -0.552, -11.539], [-6.274, 2.26, -10.885], [-4.026, -0.522, -9.988], [-2.476, 4.164, -10.289], [-6.896, -1.539, -10.716], [-4.662, 2.399, -10.387], [-7.464, 1.21, -10.258], [-1.894, 1.865, -10.524], [-3.373, 1.586, -9.665], [-0.47, 1.375, -9.697], [-1.095, 4.577, -9.484], [-3.083, 1.787, -7.859], [-1.497, 4.396, -7.724], [-0.046, 1.798, -7.916], [-6.152, 1.765, -7.754], [-4.572, -0.89, -8.056], [-6.128, -1.791, -7.375], [-4.648, 0.875, -7.273], [-3.085, 3.549, -7.255], [-7.634, 0.876, -7.185], [-1.54, 0.884, -7.186], [-1.538, 0.894, -5.319], [-6.147, -1.751, -5.394], [-7.688, 0.874, -5.301], [-3.092, 3.552, -5.352], [-4.599, 0.871, -5.353], [-7.675, -0.889, -4.722], [-4.621, -0.887, -4.733], [-6.142, 1.784, -4.757], [-1.543, 4.43, -4.726], [-3.083, 1.775, -4.727], [-7.69, -0.888, -2.836], [-4.614, -0.888, -2.836], [-6.152, 1.776, -2.836], [-1.538, 4.44, -2.836], [-3.076, 1.776, -2.836], [-6.152, 0.0, -2.205], [-3.076, 0.0, -2.205], [-4.614, 2.664, -2.205], [0.0, 0.0, -2.205], [-1.538, 2.664, -2.205], [-6.152, 0.0, -0.312], [-3.076, 0.0, -0.312], [-4.614, 2.664, -0.312], [0.0, 0.0, -0.312], [-1.538, 2.664, -0.312], [-7.69, -0.888, 0.312], [-4.614, -0.888, 0.312], [-6.152, 1.776, 0.312], [-1.538, 4.44, 0.312], [-3.076, 1.776, 0.312], [-7.69, -0.888, 2.199], [-4.614, -0.888, 2.199], [-6.152, 1.776, 2.199], [-1.538, 4.44, 2.199], [-3.076, 1.776, 2.199], [-1.538, 0.888, 2.83], [-6.152, -1.776, 2.83], [-7.69, 0.888, 2.83], [-3.076, 3.552, 2.83], [-4.614, 0.888, 2.83], [-1.538, 0.889, 4.729], [-6.152, -1.776, 4.729], [-7.686, 0.89, 4.739], [-3.076, 3.555, 4.73], [-4.614, 0.889, 4.73], [-7.688, -0.89, 5.344], [-4.617, -0.887, 5.344], [-6.145, 1.78, 5.357], [-1.539, 4.442, 5.349], [-3.077, 1.778, 5.341], [-3.073, 1.78, 7.227], [-4.623, -0.884, 7.235], [-1.545, 4.442, 7.248], [-7.688, -0.893, 7.24], [-6.134, 1.784, 7.268], [-1.54, 2.655, 7.853], [-3.102, 0.012, 7.864], [-6.156, -0.002, 7.867], [-7.689, 2.656, 7.867], [-4.573, 2.685, 7.892], [-3.121, -0.0, 9.736], [-1.525, 2.635, 9.742], [-4.518, 2.696, 9.81], [-6.168, 0.001, 9.778], [0.003, 5.299, 9.794], [-1.615, 4.395, 10.298], [-0.008, 1.752, 10.322], [-6.057, 1.81, 10.304], [-2.987, 1.713, 10.482], [-4.641, -0.86, 10.493], [-1.886, 4.442, 11.912], [-5.663, 1.778, 11.916], [-0.039, 1.624, 12.054], [-2.557, 1.481, 12.072], [-4.968, -0.696, 12.105], [-6.474, 0.444, 12.724], [-1.215, 0.421, 12.716], [-7.683, 1.895, 13.199], [-1.524, 0.742, 14.29], [-3.856, 0.458, 14.734], [-6.284, 0.202, 14.422], [-1.414, 3.176, 14.755], [-6.359, 3.066, 14.845], [-3.88, 3.12, 14.927], [-0.038, 1.777, 16.546], [-5.169, 1.725, 16.742], [-2.585, 4.51, 16.736], [-6.458, 0.435, 16.939], [-3.869, 3.118, 16.768], [-1.309, 0.466, 16.96], [-5.191, -0.882, 16.856], [-2.56, 1.784, 16.838], [-0.044, 4.45, 16.506], [-6.562, 0.492, 18.645], [-3.851, 3.12, 18.838], [-1.251, 0.413, 18.702], [-6.372, 3.114, 18.941], [-3.873, 0.451, 18.916], [-1.401, 3.118, 18.999], [-0.014, 1.812, 20.631], [-5.185, 1.714, 20.725], [-2.577, 4.483, 21.011], [-6.482, 0.443, 21.118], [-3.956, 3.111, 20.984], [-1.184, 0.469, 21.116], [-5.17, -0.828, 20.755], [-2.565, 1.772, 20.965], [-0.037, 4.414, 20.74]]}}, {"contact_face": "(111)", "contact_strains_percent": [-1.6, -1.6], "area_angstrom2": 24.6, "formula": "C27O19Si30Sr4V5", "electron_barrier_eV": -0.06, "hole_barrier_eV": 3.2, "interface_energy_J_per_m2": -1.7, "rough_electron_barrier_at_the_opposite_face_eV": -0.06, "k_mesh": [6, 6, 1], "largest_force_eV_per_angstrom": 0.079, "relaxation_settled": true, "thickest_mixed_layer_angstrom": 1.0, "contact_atoms": 28, "contact_atoms_over_3.6_angstrom_from_the_semiconductors": 13, "structure_from_the_learned_potential": {"lattice_angstrom": [[0.0, 5.327, 0.0], [-4.614, -2.664, 0.0], [1.916, 3.479, 36.833]], "species": ["Sr", "O", "O", "O", "V", "O", "O", "O", "Si", "Si", "O", "C", "C", "C", "Si", "Si", "Si", "C", "C", "C", "Si", "Si", "Si", "C", "C", "C", "Si", "Si", "Si", "C", "C", "C", "Si", "Si", "Si", "C", "C", "C", "Si", "Si", "Si", "C", "C", "C", "Si", "Si", "Si", "C", "C", "C", "Si", "Si", "Si", "C", "C", "C", "Si", "Si", "Si", "C", "C", "C", "Si", "Si", "Si", "O", "O", "O", "Si", "V", "O", "O", "O", "Sr", "V", "O", "O", "O", "Sr", "V", "O", "O", "O", "Sr", "V"], "cartesian_positions_angstrom": [[-3.453, -0.804, -15.749], [-1.171, 3.169, -15.619], [-1.14, 0.536, -15.58], [-3.437, 1.834, -15.6], [-1.924, 1.842, -14.717], [-2.303, 1.265, -13.009], [-2.345, 3.952, -12.98], [-4.574, -0.076, -12.95], [-3.022, 0.004, -12.328], [-1.07, 3.43, -12.066], [-0.272, 4.877, -11.756], [-3.047, 0.011, -10.462], [-1.501, 2.743, -10.408], [-0.033, 5.276, -10.35], [-4.607, -0.884, -9.815], [-3.038, 1.798, -9.804], [-1.561, -0.862, -9.631], [-4.608, -0.901, -7.922], [-3.065, 1.776, -7.911], [-1.556, -0.884, -7.809], [-4.603, 0.88, -7.25], [-1.537, 0.902, -7.23], [-3.088, 3.54, -7.227], [-1.536, 0.895, -5.349], [-3.083, -1.78, -5.348], [-4.608, 0.884, -5.361], [-4.614, -0.887, -4.716], [-1.537, 4.439, -4.726], [-3.077, 1.774, -4.717], [-4.614, -0.888, -2.836], [-1.538, 4.44, -2.836], [-3.076, 1.776, -2.836], [-3.076, 0.0, -2.205], [0.0, 0.0, -2.205], [-1.538, 2.664, -2.205], [-3.076, 0.0, -0.312], [0.0, 0.0, -0.312], [-1.538, 2.664, -0.312], [-4.614, -0.888, 0.312], [-1.538, 4.44, 0.312], [-3.076, 1.776, 0.312], [-4.614, -0.888, 2.199], [-1.538, 4.44, 2.199], [-3.076, 1.776, 2.199], [-1.538, 0.888, 2.83], [-3.076, -1.776, 2.83], [-4.614, 0.888, 2.83], [-1.536, 0.888, 4.735], [-3.076, -1.775, 4.735], [-4.612, 0.891, 4.736], [-4.613, -0.884, 5.341], [-1.54, 4.439, 5.341], [-3.072, 1.775, 5.341], [-1.542, 4.439, 7.252], [-3.069, 1.774, 7.253], [-4.613, -0.88, 7.253], [-4.612, 2.665, 7.83], [-3.074, 0.001, 7.866], [-1.537, 2.666, 7.865], [-4.612, 2.666, 9.72], [-3.074, 0.003, 9.817], [-1.536, 2.667, 9.818], [-4.617, -0.918, 10.356], [-3.1, 1.799, 10.357], [-1.505, 4.455, 10.359], [-4.599, -1.101, 12.035], [-3.273, 1.88, 12.037], [-1.351, -0.758, 12.038], [-4.612, -2.65, 12.986], [-3.072, 0.019, 13.146], [-1.39, 0.288, 14.132], [-3.684, -1.571, 14.136], [-4.149, 1.345, 14.138], [-1.534, 2.681, 14.497], [-4.612, -2.646, 15.65], [-3.067, 2.608, 16.634], [-0.835, 4.044, 16.63], [-0.709, 1.392, 16.635], [-3.076, 0.019, 16.848], [-1.538, 2.683, 17.817], [-4.612, 0.052, 18.946], [-2.279, 1.338, 18.954], [-2.332, -1.326, 18.939], [-4.612, -2.644, 18.919], [-3.073, 0.017, 20.082]]}, "structure_relaxed_in_r2scan": {"lattice_angstrom": [[0.0, 5.327, 0.0], [-4.614, -2.664, 0.0], [1.927, 3.493, 36.889]], "species": ["Sr", "O", "O", "O", "V", "O", "O", "O", "Si", "Si", "O", "C", "C", "C", "Si", "Si", "Si", "C", "C", "C", "Si", "Si", "Si", "C", "C", "C", "Si", "Si", "Si", "C", "C", "C", "Si", "Si", "Si", "C", "C", "C", "Si", "Si", "Si", "C", "C", "C", "Si", "Si", "Si", "C", "C", "C", "Si", "Si", "Si", "C", "C", "C", "Si", "Si", "Si", "C", "C", "C", "Si", "Si", "Si", "O", "O", "O", "Si", "V", "O", "O", "O", "Sr", "V", "O", "O", "O", "Sr", "V", "O", "O", "O", "Sr", "V"], "cartesian_positions_angstrom": [[-3.46, -0.817, -15.812], [-1.172, 3.171, -15.627], [-1.143, 0.527, -15.607], [-3.447, 1.83, -15.626], [-1.929, 1.839, -14.742], [-2.297, 1.29, -12.977], [-2.351, 3.959, -12.968], [-4.57, -0.083, -12.933], [-3.015, 0.021, -12.337], [-1.087, 3.403, -12.081], [-0.278, 4.862, -11.74], [-3.049, 0.011, -10.454], [-1.502, 2.742, -10.398], [-0.034, 5.271, -10.346], [-4.606, -0.878, -9.822], [-3.032, 1.792, -9.812], [-1.567, -0.862, -9.643], [-4.607, -0.9, -7.91], [-3.062, 1.777, -7.903], [-1.554, -0.884, -7.808], [-4.601, 0.883, -7.259], [-1.537, 0.902, -7.237], [-3.087, 3.542, -7.233], [-1.536, 0.901, -5.346], [-3.085, -1.774, -5.343], [-4.609, 0.89, -5.36], [-4.614, -0.881, -4.72], [-1.538, 4.444, -4.73], [-3.077, 1.779, -4.722], [-4.614, -0.888, -2.836], [-1.538, 4.44, -2.836], [-3.076, 1.776, -2.836], [-3.076, 0.0, -2.205], [0.0, 0.0, -2.205], [-1.538, 2.664, -2.205], [-3.076, 0.0, -0.312], [0.0, 0.0, -0.312], [-1.538, 2.664, -0.312], [-4.614, -0.888, 0.312], [-1.538, 4.44, 0.312], [-3.076, 1.776, 0.312], [-4.614, -0.888, 2.199], [-1.538, 4.44, 2.199], [-3.076, 1.776, 2.199], [-1.538, 0.888, 2.83], [-3.076, -1.776, 2.83], [-4.614, 0.888, 2.83], [-1.539, 0.89, 4.724], [-3.081, -1.774, 4.724], [-4.617, 0.894, 4.724], [-4.616, -0.88, 5.346], [-1.544, 4.441, 5.346], [-3.074, 1.777, 5.346], [-1.542, 4.44, 7.237], [-3.069, 1.776, 7.237], [-4.613, -0.878, 7.237], [-4.612, 2.668, 7.831], [-3.074, 0.004, 7.872], [-1.536, 2.668, 7.872], [-4.61, 2.669, 9.696], [-3.072, 0.006, 9.805], [-1.534, 2.669, 9.797], [-4.614, -0.917, 10.365], [-3.1, 1.804, 10.367], [-1.501, 4.458, 10.366], [-4.602, -1.118, 12.021], [-3.282, 1.904, 12.021], [-1.331, -0.756, 12.02], [-4.614, -2.654, 13.012], [-3.08, 0.006, 13.133], [-1.396, 0.272, 14.116], [-3.695, -1.577, 14.124], [-4.141, 1.336, 14.118], [-1.54, 2.675, 14.558], [-4.613, -2.65, 15.67], [-3.069, 2.599, 16.656], [-0.844, 4.037, 16.642], [-0.705, 1.39, 16.655], [-3.076, 0.012, 16.88], [-1.539, 2.674, 17.839], [-4.612, 0.049, 18.972], [-2.279, 1.334, 18.979], [-2.333, -1.33, 18.967], [-4.612, -2.649, 18.923], [-3.069, 0.02, 20.119]]}}], "notes_on_the_results": {"notes": ["at electron barriers under 0.06 eV the Fermi level is inside r²SCAN's own conduction band, whose electrons may hold the barrier up", "a negative interface energy may mean that the two crystals gain by reacting, or may come from where a free chemical potential was put in its range. The barrier is that of the arrangements found, and another search could give a different one", "the search could add or remove atoms at the chemical potentials given, as if from a reservoir, and the interface energy includes what that gained; had the two crystals been their only source, with pure elements left over, the same cells would give 4.63 J/m², or less if those elements reacted in turn"]}, "run_times": ["structure search with the learned potential PET-MAD, 2 runs (85 to 136 atoms): 732 to 946 s each on 16 vCPUs (AMD EPYC).", "r²SCAN relaxation in our DFT code, 2 runs (85 to 136 atoms): 73 to 519 s each on 16 vCPUs (Intel Xeon).", "r²SCAN single point in our DFT code (136 atoms): 564 s on 16 vCPUs (Intel Xeon).", "r²SCAN single point in our DFT code (85 atoms): 63 s on 16 vCPUs (Intel Xeon)."]}